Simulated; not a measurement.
{"formula": "NiPtBi6", "space_group": "C2/m", "property": "relaxed structure and formation energy", "method": {"name": "r²SCAN+rVV10", "program": "dft"}, "notes": ["A learned potential took the relaxation's first steps, and DFT finished it. No distortion of lower symmetry was looked for, except any that an order of spins or orbitals brings, so the crystal may be unstable against one.", "The hull is built from a list of measured and predicted phases of these elements, in the same method. Most of those were relaxed by a learned potential and then loosely by DFT, which in a few left the potential's cell as it was.", "In our tests the cohesive energies of 22 transition metals missed by 0.4 eV per atom on average, and a compound carries its elements' errors in proportion.", "Without spin–orbit coupling, which lowers free atoms of Tl, Pb, Bi and Po, the cohesive energy is too high.", "The states at the Fermi level are averaged over about 0.1 eV.", "A label such as Bi1 counts that element's sites, in the structure's order.", "The formation energy is relative to ferromagnetic fcc Ni, fcc Pt and rhombohedral Bi.", "Our list of phases has no other structure of this formula, so none was compared."], "values": {"formation_energy_eV_per_atom": -0.07, "energy_above_hull_meV_per_atom": 34, "cohesive_energy_eV_per_atom": 3.36, "band_gap_eV": 0.0, "states_at_fermi_level_per_eV_per_atom": 0.55, "unenhanced_sommerfeld_coefficient_mJ_per_K2_per_mol_of_atoms": 1.3, "density_g_per_cm3": 11.01, "volume_Å3_per_atom": 28.43, "magnetic_order": "none", "formation_energy_with_spin_orbit_eV_per_atom": -0.015, "band_gap_with_spin_orbit_eV": 0.0, "states_at_fermi_level_with_spin_orbit_per_eV_per_atom": 0.58, "dimensions_of_bonding": 3, "is_polar": false, "nearest_neighbours_Å": {"Ni–Bi": 2.65, "Pt–Bi": 2.75}, "neighbours": {"Ni": "6 Bi (4 at 2.65 and 2 at 2.66 Å) [octahedron, angles 85 to 95°]", "Pt": "6 Bi (2 at 2.75, 2 at 2.76 and 2 at 2.77 Å) [octahedron, angles 83 to 97°]", "Bi1": "2 Pt at 2.75 Å (123° apart) and 2 Bi at 3.08 and 3.21 Å", "Bi2": "2 Ni at 2.66 Å (131° apart) and 2 Bi at 3.08 and 3.21 Å", "Bi3": "1 Ni at 2.65 Å, 1 Pt at 2.76 Å and 2 Bi at 3.08 and 3.20 Å", "Bi4": "1 Ni at 2.65 Å, 1 Pt at 2.77 Å and 2 Bi at 3.08 and 3.21 Å"}, "lowest_mixture_of_other_formulas": [{"formula": "NiBi2", "space_group": "Pnnm", "share_of_atoms": 0.375, "formation_energy_eV_per_atom": -0.003, "structure_is_by_analogy": true}, {"formula": "PtBi2", "space_group": "Pbca", "share_of_atoms": 0.375, "formation_energy_eV_per_atom": -0.274, "structure_is_from": "the Materials Project"}, {"formula": "Bi", "share_of_atoms": 0.25}], "energy_above_that_mixture_meV_per_atom": 34}, "structure": {"cell": {"a": 13.7, "b": 9.681, "c": 9.699, "beta": 134.98}, "sites": [["Ni", "4e", 0.25, 0.25, 0], ["Pt", "4f", 0.25, 0.25, 0.5], ["Bi", "4i", 0.1534, 0, 0.3086], ["Bi", "4i", 0.1641, 0, 0.9885], ["Bi", "8j", 0.0069, 0.3345, 0.6657], ["Bi", "8j", 0.1653, 0.3409, 0.1584]], "relaxed_in": "r²SCAN+rVV10", "before_relaxation": {"source": "a calculated one from the Alexandria database", "space_group": "C2/m", "cell": {"a": 13.865, "b": 9.816, "c": 9.82, "beta": 134.84}, "sites": [["Ni", "4e", 0.25, 0.25, 0], ["Pt", "4f", 0.25, 0.25, 0.5], ["Bi", "4i", 0.1542, 0, 0.3085], ["Bi", "4i", 0.1653, 0, 0.9911], ["Bi", "8j", 0.0071, 0.3358, 0.667], ["Bi", "8j", 0.164, 0.3399, 0.1572]]}}, "notes_on_the_results": {"notes": ["The values with spin–orbit coupling rest on a further run, with no atom moved. All the others leave it out. In our tests on four compounds of Pb, formation energies lay 0.12 eV per atom below measured enthalpies on average without the coupling, and 0.03 below with it. The coupling's change in the states at the Fermi level is only rough, above all near a band's edge, since its tetrahedra aren't corrected for the bands' curvature.", "No lower state came from starting with parallel or opposed spins."], "on_the_method": {"known_error": "On compounds with a large volume per atom in our tests, it missed measured formation enthalpies by 0.06 eV per atom and volumes by 1.7% on average. Its competing phases and elements may have used any of our builds. Put on one zero, their energies agreed within 0.13 meV per atom in nine of ten, but about one magnetic run in fifty ended in another state."}}, "run_times": {"relaxation_and_ground_state": ["The learned potential PET-OMat, first guess at the structure, which DFT may not use (16 atoms): 9 s on 4 vCPUs (AMD EPYC).", "r²SCAN+rVV10 single point, 12 runs: from 6 s (16 atoms, 72 k-points, light settings) to 96 s (32 atoms, 48 k-points, spin-polarised, light settings) on 16 vCPUs, summing to 6.8 min.", "r²SCAN+rVV10 relaxation, 2 runs (16 atoms): 21 s (105 k-points, 6 steps) and 32 s (192 k-points, 5 steps) on 16 vCPUs.", "r²SCAN+rVV10 single point with band energies (16 atoms, 105 k-points, bands at 171 k-points): 32 s on 16 vCPUs (AMD EPYC).", "r²SCAN+rVV10 single point with density of states (16 atoms, 45 k-points, 360-point k-mesh for the density of states): 22 s on 16 vCPUs (Intel Xeon).", "r²SCAN+rVV10+SOC single point with density of states (16 atoms, 45 k-points, 360-point k-mesh for the density of states): 88 s on 16 vCPUs (Intel Xeon).", "Together these used 2.7 vCPU-hours."]}}